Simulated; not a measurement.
{"formula": "Os2Si3", "space_group": "Pbcn", "property": "relaxed structure and ground state", "method": {"name": "BLYP", "program": "dft", "in_general": "The crystal is relaxed with density functional theory in a plane-wave PAW code, using BLYP, a GGA functional, with spin. DFT starts from a learned potential's guess (PET-MAD or PET-OMat) where that lies near the starting structure, and from the starting structure too where the guess goes far. A few collinear magnetic orders are tried wherever a moment survives, and the relaxation keeps the starting symmetry unless such an order lowers it. All this is at 0 K, for perfectly ordered crystals, without zero-point energy, spin–orbit coupling, a Hubbard U or long-range dispersion forces."}, "values": {"volume_Å3_per_atom": 14.91, "density_g_per_cm3": 10.35, "formation_energy_eV_per_atom": -0.246, "band_gap_eV": 0.8, "least_direct_gap_eV": 0.8, "magnetic_order": "none"}, "structure": {"cell": {"a": 11.448, "b": 9.111, "c": 5.718}, "sites": [["Os", "4c", 0, 0.035, 0.25], ["Os", "4c", 0, 0.5764, 0.25], ["Os", "8d", 0.2437, 0.187, 0.2424], ["Si", "8d", 0.0748, 0.2053, 0.9462], ["Si", "8d", 0.1294, 0.3927, 0.4021], ["Si", "8d", 0.1817, 0.0642, 0.5952]], "relaxed_in": "BLYP", "starting_structure": "a calculated one from the Materials Project", "before_relaxation": {"space_group": "Pbcn", "cell": {"a": 11.195, "b": 8.966, "c": 5.598}, "sites": [["Os", "4c", 0, 0.0371, 0.25], ["Os", "4c", 0, 0.577, 0.25], ["Os", "8d", 0.2448, 0.1872, 0.2374], ["Si", "8d", 0.0745, 0.2043, 0.9418], ["Si", "8d", 0.1312, 0.3951, 0.397], ["Si", "8d", 0.1809, 0.0633, 0.5894]]}}, "notes_on_the_results": {"notes": ["Relaxed Os₂Si₃: space group Pbcn, 40 atoms in the primitive cell, 14.91 Å³ per atom, 10.35 g/cm³", "Neighbours: Os1 has 8 Si at 2.43 to 2.88 Å and 4 Os (2 at 2.93 and 2 at 3.12 Å). Os2 has 6 Si (2 at 2.40, 2 at 2.44 and 2 at 2.50 Å) and 4 Os (2 at 3.10 and 2 at 3.18 Å). Os3 has 7 Si at 2.41 to 2.58 Å and 4 Os (2 at 3.08, 1 at 3.10 and 1 at 3.12 Å). Si1 has 5 Os at 2.44 to 2.61 Å and 3 Si (1 at 2.68, 1 at 2.82 and 1 at 2.87 Å). Si2 has 4 Os at 2.40 to 2.53 Å and 2 Si at 2.81 and 2.89 Å. Si3 has 5 Os (4 at 2.41 to 2.56 and 1 at 2.88 Å) and 4 Si at 2.68 to 2.89 Å.", "Formation energy: −0.246 eV per atom, from hcp Os (space group P6_3/mmc) and Si (space group Fd-3m).", "Magnetism: no moments survive from a start with parallel spins.", "Band gap (BLYP): 0.80 eV, direct, at Γ."]}, "run_times": {"this_calculation": ["The learned potential PET-MAD, first guess at the structure, which DFT may not use (40 atoms): 28 s on 4 vCPUs (AMD EPYC).", "BLYP single point (40 atoms, 16 k-points, spin-polarised): 1.8 min on 4 vCPUs (Intel Xeon).", "BLYP single point, 2 runs (40 atoms): 11 s (72 k-points) and 12 s (64 k-points) on 16 vCPUs (AMD EPYC).", "BLYP relaxation (40 atoms, 32 k-points, 7 steps): 17 s on 16 vCPUs (AMD EPYC).", "BLYP single point with band energies, 3 runs (40 atoms, 54 k-points): from 10 s (bands at 9 k-points) to 26 s (bands at 69 k-points) on 16 vCPUs (AMD EPYC), summing to 46 s.", "Together these used 32 vCPU-minutes."]}}